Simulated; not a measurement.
{"formula": "Zr2Sn3", "space_group": "C2/m", "property": "optical response and colour of a metal", "method": {"name": "r²SCAN", "program": "dft", "known_error": "In our tests on 21 metals, its reflectance near 633 nm missed the measured one by 4 percentage points in the median, but by 19 to 28 in copper, TiN and AuAl₂, and in an earlier test by 38 in VN."}, "notes": ["The spectrum is that of independent particles, without local fields or spin–orbit coupling. The free electrons' damping isn't calculated, but taken as 0.1 eV. The transitions between bands are smeared by 0.1 eV, and their lifetimes, which would smooth peaks and dips, are left out.", "A reflectance is a flat surface's at normal incidence, and the colour is that of its mirror reflection in daylight. They and ε are means over polarisations. The film is free-standing and has that mean ε, and the sunlight is AM1.5G. The sphere is far smaller than the wavelength, and a value for a range is a mean over photon energy.", "The lowest plasmon is taken as the first energy at which ε₁ rises through zero with an ε₂ under 2, or under 5 if that zero is sharp. The strongest peak of energy loss can lie far higher. Over 8 eV ε₁ often grazes zero, so the plasmon can be many eV wide, and another zero could have counted. Its energy hasn't been tested against measurement."], "values": {"unscreened_plasma_energy_of_free_electrons_eV": 3.14, "least_unscreened_plasma_energy_over_polarisations_eV": 2.54, "polarisation_of_plasmon_and_onset": "in the direction in which the crystal conducts best", "lowest_plasmon_eV": 15.33, "interband_onset_eV": null, "reflectance_percent": {"450 nm": 57, "550 nm": 57, "633 nm": 57, "650 nm": 57}, "permittivity_at_633_nm": {"ε1": 5.0, "ε2": 29}, "interband_ε2": {"0.5 eV": 55, "0.75 eV": 47, "1 eV": 37, "1.25 eV": 28, "1.5 eV": 30, "2 eV": 29, "3 eV": 22, "5 eV": 10}, "colour_CIELAB": {"L*": 80, "a*": 1, "b*": 0, "C*": 1}, "sunlight_absorbed_by_an_opaque_piece_percent": 42, "daylight_through_a_10_nm_film_percent": 16, "width_of_hyperbolic_range_eV": 0.0, "absorption_of_a_small_sphere_in_water_um2_per_um3": {"400 to 700 nm": 10, "700 to 1350 nm": 4.0}, "mean_interband_ε2_from_800_to_2500_nm": 38}, "structure": {"cell": {"a": 10.481, "b": 4.164, "c": 7.056, "beta": 131.51}, "sites": [["Zr", "4i", 0.4238, 0, 0.6486], ["Sn", "2a", 0, 0, 0], ["Sn", "4i", 0.1859, 0, 0.7564]], "relaxed_in": "r²SCAN", "starting_structure": "a calculated one from the Alexandria database"}, "ground_state": {"method": "r²SCAN", "program": "dft", "energy_above_hull_meV_per_atom": 99, "magnetic_order": "none"}, "notes_on_the_results": {"notes": ["The free electrons' plasma energy is 3.14 eV (3.5 at 30° from a, 3.3 at 12° from c and 2.5 along b). The plasmon is given for light polarised in the direction in which the crystal conducts best. That polarisation's ε₁ first rises through zero at 0.66 eV, but with an ε₂ of 51 that is too damped to count as a plasmon. The lowest zero that is sharp, or has little loss, is the plasmon at 15.33 eV.", "For light polarised in the direction in which the crystal conducts best, the ε₂ of the transitions between bands is already over 1 at 0.3 eV, the lowest energy that is looked at, so no onset is given. A clear window, in which it stays under 1 just above the plasmon, is looked for only where the plasmon lies under 5 eV.", "At 633 nm, depending on the polarisation, the reflectance runs from 55 to 60%, a contrast of 5 points.", "The absorption of a small sphere of it in water has no strong, clear peak between 0.5 and 5 eV, but rises to 52 μm² per μm³ by 5 eV. The sphere's plasmon needs ε₁ near −3.5 and a small ε₂.", "From 0.37 eV to 1.23 eV, ε₁ is negative for one polarisation and positive for another, and that is the widest of several such stretches. But to count as hyperbolic it has to be larger in size than ε₂ in both, and no such range is 0.05 eV wide. Within that stretch it comes nearest at 1.00 eV, where ε is −9.1 + 41i nearly perpendicular to the ab plane and 10 + 35i along b.", "The remaining notes are on the crystal's structure and ground state.", "Another structure of this formula, one built by analogy with a form of Ti₂Sn₃, in space group Cmce, lies 43 meV per atom below the crystal."]}, "run_times": {"this_property": ["r²SCAN single point with independent-particle optics (5 atoms, 540 k-points, 270-point k-mesh for the optics, 77 bands, k·p interpolation between the k-points): 97 s on 4 vCPUs (Intel Xeon)."]}}